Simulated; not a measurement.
{"formula": "Zr2Cu2SnSiAs2", "space_group": "P-4m2", "property": "electric field gradients and quadrupole couplings", "method": {"name": "r²SCAN", "program": "dft", "known_error": "In our tests on 74 crystals, 83 quadrupole couplings of various elements lay typically 10% from the measured ones, and within 25% four times in five, though small ones can be far off."}, "notes": ["The gradients are for atoms at rest. Vzz is the tensor's principal value of largest size. A coupling is the size of eQVzz/h, for the isotope's tabulated quadrupole moment Q (Stone, IAEA, INDC(NDS)-0833, 2021). A site's number counts its element's sites in the structure's order.", "Spin–orbit coupling is left out, which can move the gradients at and beside Sn. In our tests it moved some heavy elements' by next to nothing, and Bi's in Bi₂Se₃ by over half.", "The remaining notes are on the crystal's structure and ground state.", "r²SCAN puts grey tin, the reference for Sn, about 0.1 eV per atom too far below white tin, the metal (against the real difference in Mehl et al., arXiv:2010.07168). So a metal's formation energy can be about 0.1 eV too high for each Sn atom, as our fit to measured intermetallics also finds, with a wide scatter. That changes its energy above the hull only where elemental Sn is a competing phase."], "caution": "Some of these results are doubtful; see the notes after them.", "structure": {"cell": {"a": 3.773, "c": 9.708}, "sites": [["Zr", "2g", 0, 0.5, 0.2657], ["Cu", "1a", 0, 0, 0], ["Cu", "1b", 0.5, 0.5, 0], ["Sn", "1c", 0.5, 0.5, 0.5], ["Si", "1d", 0, 0, 0.5], ["As", "2g", 0, 0.5, 0.8294]], "relaxed_in": "r²SCAN", "starting_structure": "a calculated one from the Open Quantum Materials Database"}, "values": {"sites": {"Zr": {"Vzz_1e21_V_per_m2": 0.86, "asymmetry": 0.77, "isotope": "91Zr", "quadrupole_coupling_size_MHz": 3.64, "highest_NQR_line_MHz": 1.0}, "Cu1": {"Vzz_1e21_V_per_m2": 1.19, "asymmetry": 0.0, "Vzz_axis": "along c", "isotope": "63Cu", "quadrupole_coupling_size_MHz": 6.34, "highest_NQR_line_MHz": 3.17}, "Cu2": {"Vzz_1e21_V_per_m2": 1.13, "asymmetry": 0.0, "Vzz_axis": "along c", "isotope": "63Cu", "quadrupole_coupling_size_MHz": 6.03, "highest_NQR_line_MHz": 3.01}, "Sn": {"Vzz_1e21_V_per_m2": -19.6, "asymmetry": 0.0}, "Si": {"Vzz_1e21_V_per_m2": -4.03, "asymmetry": 0.0}, "As": {"Vzz_1e21_V_per_m2": 8.27, "asymmetry": 0.02, "isotope": "75As", "quadrupole_coupling_size_MHz": 62.2, "highest_NQR_line_MHz": 31.1}}}, "ground_state": {"method": "r²SCAN", "program": "dft", "energy_above_hull_meV_per_atom": 111, "magnetic_order": "none"}, "notes_on_the_results": {"notes": ["By Löwdin's projections, Cu1's d orbitals hold 9.75 electrons, and dxy + dx²−y² − (dxz + dyz)/2 − dz² is +0.02, with z along the axis of Vzz; Cu2's d orbitals hold 9.75 electrons, and dxy + dx²−y² − (dxz + dyz)/2 − dz² is +0.02, with z along the axis of Vzz. These counts move charge from anions to cations, so they compare only between sites with like neighbours, and to about 0.03 electron. A positive imbalance makes Vzz more positive, but uneven p orbitals, which aren't counted, often outweigh it.", "At Zr, Sn, Si and As, a coarser mesh of k-points may change the gradient by up to a quarter, or by 0.04 × 10²¹ V/m² where it is small."]}, "run_times": {"this_property": ["r²SCAN single point with electric field gradients (8 atoms, 2,700 k-points): 38 s on 16 vCPUs (Intel Xeon).", "r²SCAN single point with electric field gradients (8 atoms, 1,352 k-points): 1.8 min on 4 vCPUs (Intel Xeon).", "r²SCAN single point (8 atoms, 648 k-points): 59 s on 4 vCPUs (Intel Xeon).", "Together these used 21 vCPU-minutes."]}}